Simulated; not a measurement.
{"formula": "Rb2AcSbTe4", "space_group": "P2/m", "property": "orbital make-up of the electronic states", "method": {"name": "r²SCAN+rVV10, with Löwdin's projections of the states", "program": "our DFT code", "known_error": "In our tests on 61 crystals, our DFT code and VASP agreed within 0.05 eV on a centre and 1 point on a share nine times in ten, but another choice of orbitals often changes a share by 10 to 60% of itself, and typically moves a centre by 0.1 eV, or by 0.3 for an early metal's d and 0.7 for a metal's p."}, "notes": ["Our DFT code projects the states on free atoms' orbitals, made orthogonal by Löwdin's method, and our own script averages over energy, so counts and shares are approximate.", "A shell's centre is the mean energy of the middle 80% of its filled states, over all its element's atoms, and its marks are the means around their 10% and 90% points. Its count includes its share of the bonds, so a formally empty shell has one too.", "Energies are from the valence-band top, and states are counted down to −12 eV, or −17 for Rb 4p, Ac 6d, Sb 5s, Sb 5p, Te 5s and Te 5p. A shell may have gaps between its marks, so its centre is a mean and needn't be a level. Weight in a distant band can pull a mark far out, and the centre too.", "The shares of the highest filled and the lowest empty state are means over any states that are degenerate with them. Those within 0.3 eV can differ, since a flatter band nearby can outweigh that state.", "The rest of the states lies in shells that aren't named, such as most elements' outer s, or in no orbital, as between the atoms. Most metals' empty p shells aren't projected on, so their neighbours' counts and shares take in part of that weight.", "The d shell of Ac is wide enough to take in part of the neighbours' states, so its weight in the filled states can be too high.", "The f shell of Ac is empty in the free atom, so its count is mixed in from other states, and its weight in the filled states depends much on the projection.", "These states are calculated without spin–orbit coupling, which would split Rb 4p, Sb 5p and Te 5p.", "The remaining notes are on the crystal's structure and ground state.", "The gap in r²SCAN+rVV10 is typically 20 to 30% too narrow, by our tests.", "With spin–orbit coupling a gap in r²SCAN+rVV10 is usually too narrow, so it needn't be nearer the real one than the gap without."], "structure": {"cell": {"a": 8.13, "b": 4.673, "c": 8.874, "beta": 107.66}, "sites": [["Rb", "1a", 0, 0, 0], ["Rb", "1e", 0.5, 0.5, 0], ["Ac", "1f", 0, 0.5, 0.5], ["Sb", "1g", 0.5, 0, 0.5], ["Te", "2m", 0.2547, 0, 0.7124], ["Te", "2n", 0.2819, 0.5, 0.2967]], "relaxed_in": "r²SCAN+rVV10", "starting_structure": "a calculated one from the Alexandria database"}, "values": {"filled_shells": {"Rb 4p": {"electrons_per_atom": 6.0, "centre_eV": -10.89, "lower_mark_eV": -11.2, "upper_mark_eV": -10.3}, "Ac 6d": {"electrons_per_atom": 1.9, "centre_eV": null, "lower_mark_eV": null, "upper_mark_eV": -0.6}, "Ac 5f": {"electrons_per_atom": 0.4, "centre_eV": -2.27, "lower_mark_eV": -9.8, "upper_mark_eV": -0.2}, "Sb 5s": {"electrons_per_atom": 2.0, "centre_eV": -8.07, "lower_mark_eV": -11.0, "upper_mark_eV": -1.3}, "Sb 5p": {"electrons_per_atom": 2.5, "centre_eV": null, "lower_mark_eV": null, "upper_mark_eV": -1.9}, "Te 5s": {"electrons_per_atom": 1.8, "centre_eV": -9.8, "lower_mark_eV": -11.0, "upper_mark_eV": -8.2}, "Te 5p": {"electrons_per_atom": 4.7, "centre_eV": -1.22, "lower_mark_eV": -3.0, "upper_mark_eV": -0.3}}, "shares_within_0.3_eV_of_the_valence_band_top_percent": {"Te 5p": 78, "Sb 5s": 10, "Ac 6d": 5, "Ac 5f": 3, "Sb 5p": 1, "the rest": 3}, "shares_within_0.3_eV_of_the_conduction_band_bottom_percent": {"Sb 5p": 53, "Te 5p": 21, "Te 5s": 9, "Ac 6d": 2, "Ac 5f": 2, "the rest": 13}, "shares_of_the_highest_filled_state_percent": {"Te 5p": 78, "Sb 5s": 15, "Ac 5f": 4, "the rest": 3}, "shares_of_the_lowest_empty_state_percent": {"Sb 5p": 56, "Te 5p": 11, "Te 5s": 11, "Ac 6d": 4, "the rest": 18}}, "ground_state": {"method": "r²SCAN+rVV10", "program": "our DFT code", "energy_above_hull_meV_per_atom": 29, "magnetic_order": "none"}, "notes_on_the_results": {"notes": ["Part of Ac 6d lies far down, among the s bands, which pull its lower mark down to −9.9 eV, and can pull its centre too, which comes out at −2.49 eV, so neither is given as a value.", "Part of Sb 5p lies far down, among the s bands, which pull its lower mark down to −7.5 eV, and can pull its centre too, which comes out at −3.00 eV, so neither is given as a value.", "The highest energy at which Rb 4p holds most of the states is −10.36 eV, with no empty range between that and the next filled states."]}, "run_times": {"this_property": ["Our DFT code, r²SCAN+rVV10 single point with density of states (8 atoms, 72 k-points, 588-point k-mesh for the density of states): 27 s on 16 vCPUs (Intel Xeon)."]}}